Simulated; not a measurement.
{"formula": "Mg14CrCu", "space_group": "Amm2", "property": "magnetic ground state among collinear orders", "method": {"name": "r²SCAN", "program": "dft", "known_error": "On metals of V to Ni other than oxides and halides in our tests, it told rightly whether a magnet has a net moment or is an antiferromagnet in 82 of 96, made strong magnets' net moments 14% too large on average, and gave moments to 13 of 22 that have no magnetic order. Its competing phases and elements may have used any of our builds. Put on one zero, their energies agreed within 0.13 meV per atom in nine of ten, but about one magnetic run in fifty ended in another state."}, "notes": ["The moments are spins alone, and a site's is that within a sphere whose radius is about 0.4 of its atom's shortest bond.", "r²SCAN puts the magnetic metals Cr, Fe and Co too low in energy beside many of their compounds, so one that has been made can seem unstable, most of all where that element is among its competing phases.", "Plain r²SCAN's moments in the antiferromagnetic metals that we tested were about right where the measured ones are large, but 1 to 2 μB too high where those are about 2 μB or less. Plain r²SCAN also gives moments, small or large, to many metals that have no magnetic order."], "caution": "Some of these results are doubtful; see the notes after them.", "values": {"magnetic_order": "antiferromagnetic", "kind_of_order_is_decided_in_this_method": true, "net_moment_μB_per_formula_unit": 0.0, "site_moments_μB": {"Cr": [3.99, -3.99]}, "list_of_orders": [{"order": "the ground state's order (spins opposed in half of the Cr–Cr pairs at 6.22 Å, all at 6.27 Å and all at 10.00 Å)", "energy_meV_per_magnetic_atom": -75}, {"order": "spins opposed in half of the Cr–Cr pairs at 6.22 Å, all at 6.27 Å and none at 10.00 Å", "energy_meV_per_magnetic_atom": -71}, {"order": "spins opposed in all of the Cr–Cr pairs at 6.22 Å, none at 6.27 Å and all at 10.00 Å", "energy_meV_per_magnetic_atom": -62}, {"order": "spins opposed in all of the Cr–Cr pairs at 6.22 Å, none at 6.27 Å and none at 10.00 Å", "energy_meV_per_magnetic_atom": -48}, {"order": "parallel spins", "energy_meV_per_magnetic_atom": 0}]}, "structure": {"cell": {"a": 9.962, "b": 6.28, "c": 10.769}, "sites": [["Mg", "2a", 0, 0, 0], ["Mg", "2a", 0, 0, 0.4986], ["Mg", "4c", 0.25, 0, 0.6666], ["Mg", "4c", 0.2569, 0, 0.1663], ["Mg", "4d", 0, 0.2489, 0.2521], ["Mg", "4e", 0.5, 0.2475, 0.7434], ["Mg", "8f", 0.2674, 0.2459, 0.9224], ["Cr", "2b", 0.5, 0, 0.5007], ["Cu", "2b", 0.5, 0, 0.0034]], "relaxed_in": "r²SCAN", "starting_structure": "a calculated one from the Alexandria database"}, "ground_state": {"method": "r²SCAN", "program": "dft", "energy_above_hull_meV_per_atom": 74}, "notes_on_the_results": {"notes": ["By their coarse meshes of k-points, the list's energies can be several meV off.", "Spins are opposed in half of the Cr–Cr pairs at 6.23 Å and in all at 6.28 Å. The spins form alternating (111) layers, 4.8 Å apart. With its spins parallel, the net moment is 4.49 μB per formula unit, which counts the spin outside the spheres too.", "This is the lowest state found from six collinear starts. The list's distances and energies, per Cr, are from rougher runs with fewer k-points, on the structure relaxed from parallel spins. With the two compared states relaxed and with the full k-points, this state lies 62 meV per Cr below parallel spins. The list leaves out further states, from +31 up.", "By our own fit to the orders' energies, the Cr–Cr pairs at 6.22 Å favour opposed spins, yet this order has half of them parallel. So a non-collinear order, which this search leaves out, is likely to be lower.", "In its magnetic order, a distortion shifts atoms by up to 0.01 Å, which is averaged out in the structure that is given."]}}